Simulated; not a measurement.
{"material": "amorphous Ta₂O₅", "nominal_atomic_percent": {"O": 71.43, "Ta": 28.57}, "how_its_cells_were_made": "The learned potential PET-MAD-S 1.6 cooled 6 melts of about 98 atoms (starting temperature 3800 to 4500 K) at 83 to 98 K/ps, with its pressure corrected to DFT's, to 45% of their starting temperature, and then to 300 K in a few ps. VASP, in r²SCAN+rVV10 without spin, then relaxed each glass's atoms and volume at 0 K. Springs kept the hot anions from pairing. So fast a quench leaves more disorder than a real glass has, and the composition may really crystallise or unmix.", "cells": 6, "density": {"method": "The volume that VASP's r²SCAN+rVV10 gave after the learned potential's quench.", "known_error": "It was 4% from the measured density (root mean square) in 45 oxide glasses and dense films.", "g_per_cm3": 7.62}, "thermal_conductivity": {"method": "Calculated by the harmonic theory of Allen and Feldman, in r²SCAN+rVV10 without spin, by our plane-wave PAW DFT code. That relaxed each cell's atoms again at its volume, to 0.003 eV/Å, and found its force constants by perturbation theory, at 500 eV and Γ. They were interpolated to 4×4×4 wavevectors, with the long-ranged forces of the Born charges. A mode's diffusivity sums its couplings to the others by the heat flux, and we gave that sum's delta function a Gaussian's standard deviation of 1.1 to 1.2 meV, which is four spacings of the lower half of the modes. The modes have Bose–Einstein statistics, and the structure is frozen at every temperature. Anharmonicity, the long free paths of sound waves, any electrons' heat and a film's interfaces are left out.", "known_error": "It usually reads low, and it failed its check on films. For about 55 bulk oxide glasses at room temperature, it gave a median 0.8 of the measured value, and 0.65 to 1.1 for eight in ten. About a quarter of those were measured as diffusivities, which we multiplied by our own heat capacities. For 19 oxide and nitride films the median was 0.8 too, but that range was 0.5 to 1.6, and it predicted the changes between one laboratory's films no better than assuming none. In–Zn and In–Ga–Zn oxides read 0.45 to 0.75, and no oxide of Hf or Zr could be checked. Other temperatures are nearly unchecked, and the cold values can be much lower still, as Si₃N₄'s was at 100 K.", "numerical_tests": "In tests on three to fourteen oxide cells each, other k-points, a higher cutoff or HSE06 moved the value at 300 K by under 2%. Twice the atoms moved Al₂O₃'s by 2%, and SiO₂'s by −1 ± 8%. VASP's force constants, with our own sum, agreed within 3% in two cells.", "cautions": ["Some of these results are doubtful; see the notes after them."], "at_300_k_w_per_m_k": 0.685, "its_standard_error_over_the_cells": 0.02, "by_cell_at_300_k_w_per_m_k": {"1": 0.623, "2": 0.663, "3": 0.704, "4": 0.776, "5": 0.632, "6": 0.713}, "thermal_diffusivity_at_300_k_mm2_per_s": 0.309, "by_temperature_w_per_m_k": {"100 K": 0.36, "150 K": 0.482, "200 K": 0.571, "250 K": 0.636, "300 K": 0.685, "400 K": 0.75, "500 K": 0.789, "600 K": 0.813}, "notes_on_the_results": {"cautions": ["In cell 2, some interpolated modes away from Γ are imaginary, and are left out."]}}, "minimum_thermal_conductivity": {"method": "Cahill and Pohl's formula, for comparison, with the speeds of sound from Voigt's averages of VASP's r²SCAN+rVV10 elastic constants. For those a learned potential proposed how the ions follow a strain.", "known_error": "For about 75 oxides and nitrides, the value at 300 K was a median 1.0 times the measured one, and 0.7 to 1.6 for eight in ten. Such cells' Young's moduli average about a fifth under the measured ones, so the speeds are probably a tenth low.", "longitudinal_and_transverse_speeds_km_per_s": [4.02, 2.2], "at_300_k_w_per_m_k": 0.76, "at_high_temperature_w_per_m_k": 0.82}, "thermodynamics": {"method": "Our harmonic sums over the same r²SCAN+rVV10 modes of our DFT code, at constant volume.", "known_error": "They weren't checked against measurements. They leave out anharmonicity, expansion, the glass transition and the configurational entropy.", "heat_capacity_j_per_g_k": {"100 K": 0.125, "150 K": 0.184, "200 K": 0.23, "250 K": 0.265, "300 K": 0.291, "400 K": 0.326, "500 K": 0.347, "600 K": 0.36}, "vibrational_entropy_at_300_k_j_per_k_and_mole_of_atoms": 20.2, "zero_point_energy_mev_per_atom": 72.0}, "vibrations": {"method": "Our sums over the same harmonic r²SCAN+rVV10 modes and Allen–Feldman diffusivities of our DFT code, with the cells pooled. A participation ratio is 1 where all atoms share a mode's energy equally.", "known_error": "They weren't checked against measurements. In four cells of various glasses, VASP's wavenumbers agreed within about 5 cm⁻¹ (root mean square). So small a cell describes the lowest band poorly, and overstates a localised mode's participation ratio.", "columns": ["per cent of the modes", "their mean diffusivity in mm²/s", "per cent of the conductivity at 300 K", "their mean participation ratio at Γ", "per cent of the infrared intensity at Γ, by the Born charges of every cell"], "by_wavenumber_per_cm": {"0 to 100": [10.9, 0.518, 24.7, 0.25, 0.9], "100 to 200": [17.4, 0.332, 24.4, 0.34, 4.7], "200 to 300": [16.0, 0.285, 17.9, 0.38, 12.7], "300 to 400": [13.9, 0.28, 13.6, 0.35, 14.2], "400 to 500": [11.8, 0.193, 7.0, 0.26, 10.9], "500 to 600": [8.1, 0.179, 3.7, 0.18, 18.2], "600 to 700": [9.2, 0.232, 4.4, 0.21, 24.7], "700 to 800": [3.7, 0.206, 1.3, 0.19, 7.4], "800 to 900": [3.9, 0.397, 2.0, 0.24, 3.8], "900 to 1000": [4.5, 0.235, 1.1, 0.15, 2.3], "1000 to 1100": [0.5, 0.029, 0.0, 0.07, 0.2]}}, "dielectric_response": {"method": "Perturbation theory in r²SCAN+rVV10 by our DFT code, on a shifted 2×2×2 mesh, with the ions' part from the harmonic modes at Γ. One soft mode can dominate that part in a cell, so these are medians over every cell.", "known_error": "These weren't themselves checked against measurements. In 356 oxide cells both constants were a median 2% above those of a method in VASP, whose static constant erred by about 25% against measured oxides. That one was 1.6 to 1.8 times too high for five of nine films with much La or Zr, and only 0.4 to 0.6 of the four highest measured constants, those of Nb₂O₅, SrTa₂O₆, LaLuO₃ and a bismuth borate.", "electronic_dielectric_constant": 4.37, "static_dielectric_constant": 23.5, "mean_born_charges_e": {"O": -2.54, "Ta": 6.35}}, "run_times": ["r²SCAN+rVV10 relaxation, perturbation theory with a field and Allen–Feldman sums in our DFT code, 6 runs (98 atoms): 522 to 702 s each on 16 vCPUs (AMD EPYC)."]}